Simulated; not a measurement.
{"formula": "BeInAlS4", "space_group": "I-4", "property": "band gap", "method": {"name": "HSE06, without phonons or spin–orbit coupling, but for the values that name the coupling", "program": "dft", "known_error": "In our tests on 150 semiconductors to which it gave 1 to 4 eV, HSE06 missed the measured gap by 0.3 eV on average, and was up to about 1 eV too narrow in ionic ones."}, "structure": {"cell": {"a": 5.403, "c": 10.062}, "sites": [["Be", "2a", 0, 0, 0], ["In", "2c", 0, 0.5, 0.25], ["Al", "2d", 0, 0.5, 0.75], ["S", "8g", 0.2174, 0.252, 0.8886]], "relaxed_in": "r²SCAN", "starting_structure": "a calculated one from the Alexandria database"}, "values": {"band_gap_eV": 3.43, "gap_type": "direct", "valence_top_at": "Γ", "conduction_bottom_at": "Γ", "least_direct_gap_eV": 3.43, "band_gap_with_spin_orbit_eV": 3.43}, "ground_state": {"method": "r²SCAN", "program": "dft", "energy_above_hull_meV_per_atom": 9, "band_gap_eV": 2.83, "magnetic_order": "none"}, "notes_on_the_results": {"notes": ["Spin–orbit coupling doesn't change the gap in r²SCAN on this structure, and so is taken not to change HSE06's."]}, "run_times": {"this_property": ["HSE06 single point with band energies (7 atoms, 75 k-points, bands at 6 k-points): 15 s on 16 vCPUs (AMD EPYC).", "r²SCAN+SOC single point with band energies (7 atoms, 75 k-points, with a search for the band edges over many further k-points): 12 s on 16 vCPUs (Intel Xeon).", "Together these used 7.2 vCPU-minutes.", "Of these, the runs added for a study of the band edges with spin–orbit coupling (methods run: r²SCAN+SOC) used 3.2 vCPU-minutes.", "A calculation may also rest on runs that weren't added for it."]}}